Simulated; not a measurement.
{"formula": "La4MgSi3O13", "space_group": "P6_3", "property": "band gap under pressure", "method": {"name": "r²SCAN, from cells of slightly less and more volume with the shape and atoms relaxed, at 0 K", "program": "dft", "known_error": "In our tests of r²SCAN on nine mostly stiff crystals without moments, the gap's dE/d ln V was on average 1.0 eV from the measured one and its dE/dP 7 meV per GPa, though a soft crystal's error per GPa can be many times that."}, "notes": ["The remaining notes are on the crystal's structure and ground state.", "The gap in r²SCAN is typically 20 to 30% too narrow, by our tests."], "values": {"gap_slope_with_pressure_meV_per_GPa": 30.6, "gap_slope_with_log_volume_eV": -3.85, "least_direct_gap_slope_with_log_volume_eV": -3.99, "hydrostatic_bulk_modulus_GPa": 126}, "structure": {"cell": {"a": 9.561, "c": 6.989}, "sites": [["La", "2b", "1/3", "2/3", 0], ["La", "6c", 0.015, 0.244, 0.2535], ["Mg", "2b", "1/3", "2/3", 0.4952], ["Si", "6c", 0.0284, 0.4059, 0.7567], ["O", "2a", 0, 0, 0.3274], ["O", "6c", 0.0488, 0.2926, 0.5963], ["O", "6c", 0.1117, 0.38, 0.948], ["O", "6c", 0.1349, 0.5971, 0.707], ["O", "6c", 0.1631, 0.6615, 0.2866]], "relaxed_in": "r²SCAN", "starting_structure": "a guess, made by putting other elements into another crystal's structure, and relaxing or resizing it with learned potentials"}, "ground_state": {"method": "r²SCAN", "program": "dft", "energy_above_hull_meV_per_atom": 0, "band_gap_eV": 5.22, "magnetic_order": "none"}, "notes_on_the_results": {"notes": ["With 2% less and more volume (steps of 0.02 in ln V), and the shape and atoms relaxed, the pressure changes by +2.63 and −2.40 GPa, which is a bulk modulus of 126 GPa. Each 1% of volume changes a by 0.37% and c by 0.27%.", "The r²SCAN gap changes by +74 meV when squeezed and by −80 meV when stretched, so dE/d ln V is −3.85 eV and dE/dP is 30.6 meV per GPa.", "The least direct gap changes by +77 meV when squeezed and by −83 meV when stretched, so its dE/d ln V is −3.99 eV and its dE/dP is 31.7 meV per GPa."]}, "run_times": {"this_property": ["r²SCAN relaxation in a fixed cell, 5 runs (42 atoms, 96 k-points): from 25 s to 2.1 min (both of those: 4 steps) on 16 vCPUs, summing to 5.5 min.", "r²SCAN single point with band energies, 3 runs (42 atoms, 36 k-points): from 15 s (bands at 31 k-points) to 44 s (bands at 21 k-points) on 16 vCPUs, summing to 76 s.", "Together these used 1.8 vCPU-hours."]}}